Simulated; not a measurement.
{"material": "ZrO2 with Mn on 6.25% of the cation sites and compensating vacancies on 3.12% of the O sites, stress-free", "wanted": "its permittivity, stiffness and piezoelectric constants", "series": ["ZrO2 with 2 X on cation sites and 2 anion vacancies, in a cell of 32 formula units, stress-free: the element X changes", "Fluorite oxides with 2 Mn on cation sites and 2 anion vacancies, in a cell of 32 formula units, stress-free: the host changes", "ZrO2 with n Mn on cation sites and n anion vacancies, in a cell of 32 formula units, stress-free: the number n changes"], "method": "Plane-wave PAW DFT in our DFT code, at 0 K, in a neutral periodic cell of 32 formula units, Zr30Mn2O62, with a smooth cutoff centred at 570 eV (510 in HSE06). Structures were searched with the learned potential PET-MAD, and relaxed on the forces of r²SCAN+rVV10. The cations are in one fixed quasi-random arrangement. Vacancies and guest anions are on the lowest sites that a search of each stress-free phase found. The search for the tetragonal phase leans against forms in which Hf and Zr lose their eighth bond, so such a form can lie lower. The cell's edges are relaxed and its angles held, but for the monoclinic one. The moments of Mn start high and parallel, and there is no Hubbard U. Values in r²SCAN, PBEsol, LDA and HSE06 are each relaxed again in that functional, on its own lattice. Gaps are between the last filled and the first empty level on four k-points that include Γ, after a search for lower electronic states. Optical permittivities and Born charges are by perturbation theory, on k-points that our DFT code refines. The ions' harmonic response, the stiffness and the Berry phases are by finite differences on the k-point (¼, ¼, ¼), and in HSE06 on those four points.", "definitions": "Permittivities are relative and at fixed strain, stiffnesses are at fixed field, and piezoelectric constants are the proper ones. All are those of one domain, with no part from moving walls, hopping defects or a change of phase. Axes 1, 2 and 3 are x, y and z, which lie along or near each cell's a, b and c. In the polar phase a is the long axis, and c points along the polarisation as counted from the fluorite structure. The tetragonal phase has a cell like the fluorite's, and its fourfold axis is that of its largest shift, which is usually a. d33f is along c, with the plane across it clamped. A mean is a third of the trace. The effective polar frequency is that at which one vibration with all the Born charges' strength would give the ions' part of the permittivity. The shifts are means along axis 3, for a field or a strain along it, and linearity is tested only there. Coordinations are Hoppe's effective ones.", "known_errors": ["Mean errors of r²SCAN+rVV10 against measurements at room temperature, with marks that were set beforehand: monoclinic and polar fluorites' static permittivity, 17% on 4 values (mark 25%); bulk yttria-stabilised zirconia's static permittivity, 21% on 4 values (mark 20%) and 44% on 1 change with doping, which misses; doped tetragonal and cubic films' static permittivity, 41% on 6 values (mark 25%), which misses; yttria-stabilised zirconia's optical permittivity, 9% on 1 value (mark 10%).", "For HfO2 and its alloys alone, the sizes were off by these amounts: static permittivity −31 to +145% (8 values).", "For ZrO2 and its alloys alone, the sizes were off by these amounts: static permittivity −11 to +27% (6 values); optical permittivity +9% (1 value).", "Laboratories differ by up to about half on these permittivities. Stiffnesses, piezoelectric constants, strained films and uncompensated vacancies weren't checked against measurements.", "Against denser k-meshes, in one or two doped cells, the semilocal permittivities, stiffnesses and e33 moved by 0.2% at most, and the shears' e by under 2%, but the one k-point splits tetragonal HfO2's two equal principal values by up to 6%.", "In 16 polar cells VASP, along our DFT code's patterns of shifts, differed on average by 2.9% in the ions' part of ε33, 3.7% in e33 and 0.6% in C33.", "In 3 doped hafnias, the standard deviation between two or three quasi-random arrangements was 0 to 2% in the monoclinic phase's mean static permittivity, 1 to 5% in the polar one's, 18 to 39% in the tetragonal one's and 7 to 43% in e33.", "In 5 doped zirconias, the standard deviation between two or three quasi-random arrangements was 0 to 1% in the monoclinic phase's mean static permittivity, 1 to 10% in the polar one's, 2 to 7% in the tetragonal one's and 3 to 32% in e33."], "phases": {"polar orthorhombic (Pca2₁)": {"mean_static_permittivity": {"r²SCAN+rVV10": 24.7, "r²SCAN": 25.4, "PBEsol": 26.2, "LDA": 24.7, "HSE06": 24.4}, "static_permittivity_11_22_33": {"r²SCAN+rVV10": [21.0, 25.5, 27.7], "r²SCAN": [21.5, 26.5, 28.3], "PBEsol": [22.3, 27.5, 28.8], "LDA": [21.0, 25.6, 27.5], "HSE06": [20.7, 25.4, 27.2]}, "mean_optical_permittivity": {"r²SCAN+rVV10": 5.01, "r²SCAN": 4.98, "PBEsol": 5.53, "LDA": 5.56, "HSE06": 4.6}, "e33_C_per_m2": {"r²SCAN+rVV10": -1.29, "r²SCAN": -1.11, "PBEsol": -1.26, "LDA": -1.5, "HSE06": -1.01}, "e31_C_per_m2": {"r²SCAN+rVV10": -1.3, "r²SCAN": -1.56, "PBEsol": -1.3, "LDA": -0.93, "HSE06": -1.6}, "e32_C_per_m2": {"r²SCAN+rVV10": -1.75, "r²SCAN": -1.72, "PBEsol": -1.68, "LDA": -1.64, "HSE06": -1.63}, "e15_C_per_m2": {"r²SCAN+rVV10": -0.18, "r²SCAN": -0.23, "PBEsol": -0.19, "LDA": -0.11, "HSE06": -0.26}, "e24_C_per_m2": {"r²SCAN+rVV10": 0.63, "r²SCAN": 0.61, "PBEsol": 0.66, "LDA": 0.69, "HSE06": 0.53}, "d33_pm_per_V": {"r²SCAN+rVV10": -1.8, "r²SCAN": -1.0, "PBEsol": -1.8, "LDA": -2.8, "HSE06": -0.7}, "d31_pm_per_V": {"r²SCAN+rVV10": -1.8, "r²SCAN": -3.2, "PBEsol": -2.0, "LDA": -0.2, "HSE06": -3.7}, "d32_pm_per_V": {"r²SCAN+rVV10": -3.6, "r²SCAN": -3.4, "PBEsol": -3.5, "LDA": -3.5, "HSE06": -2.9}, "d15_pm_per_V": {"r²SCAN+rVV10": -2.5, "r²SCAN": -3.4, "PBEsol": -2.8, "LDA": -1.5, "HSE06": -3.8}, "d24_pm_per_V": {"r²SCAN+rVV10": 8.4, "r²SCAN": 8.4, "PBEsol": 9.6, "LDA": 9.6, "HSE06": 6.9}, "d33f_pm_per_V": {"r²SCAN+rVV10": -3.55, "r²SCAN": -3.04, "PBEsol": -3.6, "LDA": -4.13, "HSE06": -2.67}, "C11_C22_C33_GPa": {"r²SCAN+rVV10": [341, 356, 362], "r²SCAN": [321, 355, 364], "PBEsol": [326, 342, 348], "LDA": [357, 360, 362], "HSE06": [319, 370, 378]}, "C23_C13_C12_GPa": {"r²SCAN+rVV10": [123, 108, 135], "r²SCAN": [123, 100, 125], "PBEsol": [121, 106, 131], "LDA": [129, 121, 149], "HSE06": [126, 97, 123]}, "C44_C55_C66_GPa": {"r²SCAN+rVV10": [75, 73, 105], "r²SCAN": [73, 68, 100], "PBEsol": [69, 68, 99], "LDA": [72, 74, 107], "HSE06": [77, 67, 101]}, "Hill_bulk_and_shear_moduli_GPa": {"r²SCAN+rVV10": [199, 95], "r²SCAN": [192, 92], "PBEsol": [192, 89], "LDA": [208, 94], "HSE06": [195, 94]}, "gap_eV": {"r²SCAN+rVV10": 2.0, "r²SCAN": 2.08, "PBEsol": 1.34, "LDA": 1.01, "HSE06": 3.67}, "lattice_constants_A": {"r²SCAN+rVV10": [5.259, 5.054, 5.109], "r²SCAN": [5.275, 5.067, 5.123], "PBEsol": [5.245, 5.044, 5.096], "LDA": [5.199, 5.009, 5.055], "HSE06": [5.26, 5.054, 5.11]}, "what_explains_them_in_r²SCAN+rVV10": {"volume_per_cation_site_A3": 33.95, "density_g_per_cm3": 5.867, "by_element": {"Mn": {"coordination": 5.5, "bond_A": 2.164, "bader_charge_e": 1.5, "mean_born_charge_e": 2.45, "shift_against_O_pm_per_MV_per_cm": 1.28, "shift_against_O_pm_per_percent_of_strain": -2.13}, "Zr": {"coordination": 6.6, "bond_A": 2.139, "bader_charge_e": 2.68, "mean_born_charge_e": 5.33, "shift_against_O_pm_per_MV_per_cm": 0.96, "shift_against_O_pm_per_percent_of_strain": -0.97}, "O": {"coordination": 3.4, "bond_A": 2.139, "bader_charge_e": -1.35, "mean_born_charge_e": -2.66}}, "largest_shear_stress_that_the_held_shape_leaves_GPa": 0.2, "anions'_mean_polar_shift_A": 0.265, "moment_muB": 10.0, "vacancies'_and_guest_anions'_sites": [{"what": "anion vacancy", "bonded_sites": ["Mn", "Zr", "Zr"], "nearest_dopant_A": 2.0, "nearest_vacancy_A": 7.0}, {"what": "anion vacancy", "bonded_sites": ["Mn", "Zr", "Zr"], "nearest_dopant_A": 2.0, "nearest_vacancy_A": 7.0}], "effective_polar_frequency_per_cm": 301, "ions'_part_of_the_permittivity_33": {"linear": 22.8, "between fields of ±1 MV/cm": 22.8}, "with_the_ions_clamped": {"e33_C_per_m2": 0.58, "C33_GPa": 406}, "ions'_part_of_e33_C_per_m2": {"linear": -1.88, "between strains of ±0.5%": -1.88}}}, "tetragonal (P4₂/nmc)": {"mean_static_permittivity": {"r²SCAN+rVV10": 40.4, "r²SCAN": 44.1, "PBEsol": 44.8, "LDA": 37.3, "HSE06": 41.9}, "static_permittivity's_principal_values": {"r²SCAN+rVV10": [20.6, 48.7, 52.0], "r²SCAN": [20.6, 54.1, 57.6], "PBEsol": [22.3, 53.0, 59.1], "LDA": [22.2, 42.6, 47.1], "HSE06": [20.7, 50.0, 55.1]}, "mean_optical_permittivity": {"r²SCAN+rVV10": 5.06, "r²SCAN": 5.03, "PBEsol": 5.58, "LDA": 5.64, "HSE06": 4.66}, "Hill_bulk_and_shear_moduli_GPa": {"r²SCAN+rVV10": [175, 66]}, "gap_eV": {"r²SCAN+rVV10": 2.42, "r²SCAN": 2.47, "PBEsol": 1.71, "LDA": 1.46, "HSE06": 4.13}, "lattice_constants_A": {"r²SCAN+rVV10": [5.17, 5.086, 5.084], "r²SCAN": [5.193, 5.099, 5.097], "PBEsol": [5.153, 5.074, 5.072], "LDA": [5.091, 5.033, 5.031], "HSE06": [5.172, 5.083, 5.082]}, "share_of_Hf_and_Zr_with_eight_bonds_of_those_that_vacancies_allow": {"r²SCAN+rVV10": 1.0, "r²SCAN": 0.98, "PBEsol": 1.0, "LDA": 1.0, "HSE06": 0.98}, "what_explains_them_in_r²SCAN+rVV10": {"volume_per_cation_site_A3": 33.42, "density_g_per_cm3": 5.959, "by_element": {"Mn": {"coordination": 5.2, "bond_A": 2.141, "bader_charge_e": 1.53, "mean_born_charge_e": 2.53, "shift_against_O_pm_per_MV_per_cm": 1.83}, "Zr": {"coordination": 6.7, "bond_A": 2.153, "bader_charge_e": 2.69, "mean_born_charge_e": 5.38, "shift_against_O_pm_per_MV_per_cm": 1.88}, "O": {"coordination": 3.4, "bond_A": 2.153, "bader_charge_e": -1.35, "mean_born_charge_e": -2.69}}, "largest_shear_stress_that_the_held_shape_leaves_GPa": 0.4, "anions'_mean_tetragonal_shift_along_a_b_c_A": [0.23, 0.0, 0.01], "moment_muB": 10.0, "vacancies'_and_guest_anions'_sites": [{"what": "anion vacancy", "bonded_sites": ["Mn", "Zr", "Zr", "Zr"], "nearest_dopant_A": 2.1, "nearest_vacancy_A": 5.7}, {"what": "anion vacancy", "bonded_sites": ["Mn", "Zr", "Zr", "Zr"], "nearest_dopant_A": 2.1, "nearest_vacancy_A": 5.7}], "effective_polar_frequency_per_cm": 226, "ions'_part_of_the_permittivity_33": {"linear": 46.4, "between fields of ±1 MV/cm": 46.3}}}, "monoclinic (P2₁/c)": {"mean_static_permittivity": {"r²SCAN+rVV10": 19.3, "r²SCAN": 19.7, "PBEsol": 20.4, "LDA": 19.2, "HSE06": 19.0}, "static_permittivity's_principal_values": {"r²SCAN+rVV10": [16.2, 20.2, 21.4], "r²SCAN": [16.7, 20.7, 21.8], "PBEsol": [17.3, 21.2, 22.6], "LDA": [16.3, 19.9, 21.4], "HSE06": [16.4, 19.8, 20.8]}, "mean_optical_permittivity": {"r²SCAN+rVV10": 4.84, "r²SCAN": 4.8, "PBEsol": 5.31, "LDA": 5.34, "HSE06": 4.44}, "Hill_bulk_and_shear_moduli_GPa": {"r²SCAN+rVV10": [178, 86]}, "gap_eV": {"r²SCAN+rVV10": 2.17, "r²SCAN": 2.29, "PBEsol": 1.45, "LDA": 1.06, "HSE06": 3.97}, "lattice_constants_A": {"r²SCAN+rVV10": [5.3, 5.14, 5.217], "r²SCAN": [5.328, 5.161, 5.217], "PBEsol": [5.298, 5.137, 5.198], "LDA": [5.248, 5.096, 5.164], "HSE06": [5.319, 5.157, 5.196]}, "what_explains_them_in_r²SCAN+rVV10": {"angles_deg": [90.0, 90.0, 99.4], "volume_per_cation_site_A3": 35.05, "density_g_per_cm3": 5.683, "by_element": {"Mn": {"coordination": 5.6, "bond_A": 2.163, "bader_charge_e": 1.51, "mean_born_charge_e": 2.44, "shift_against_O_pm_per_MV_per_cm": 0.64}, "Zr": {"coordination": 6.6, "bond_A": 2.135, "bader_charge_e": 2.68, "mean_born_charge_e": 5.26, "shift_against_O_pm_per_MV_per_cm": 0.57}, "O": {"coordination": 3.4, "bond_A": 2.138, "bader_charge_e": -1.34, "mean_born_charge_e": -2.62}}, "largest_shear_stress_that_the_held_shape_leaves_GPa": 0.2, "moment_muB": 10.0, "vacancies'_and_guest_anions'_sites": [{"what": "anion vacancy", "bonded_sites": ["Mn", "Zr", "Zr"], "nearest_dopant_A": 2.1, "nearest_vacancy_A": 7.5}, {"what": "anion vacancy", "bonded_sites": ["Mn", "Zr", "Zr"], "nearest_dopant_A": 2.1, "nearest_vacancy_A": 7.5}], "effective_polar_frequency_per_cm": 345, "ions'_part_of_the_permittivity_33": {"linear": 15.3, "between fields of ±1 MV/cm": 15.3}}}}, "changes": {"from": "ZrO2, stress-free", "the polar phase's mean static permittivity": {"r²SCAN+rVV10": -0.3, "r²SCAN": -0.4, "PBEsol": -0.2, "LDA": 0.2, "HSE06": -0.4, "methods_agree_on_the_sign": "too close to tell"}, "the polar phase's e33, in C/m²": {"r²SCAN+rVV10": 0.37, "r²SCAN": 0.37, "PBEsol": 0.3, "LDA": 0.28, "HSE06": 0.4, "methods_agree_on_the_sign": "yes"}, "the polar phase's d33 with its plane clamped, in pm/V": {"r²SCAN+rVV10": 0.88, "r²SCAN": 0.86, "PBEsol": 0.69, "LDA": 0.63, "HSE06": 0.89, "methods_agree_on_the_sign": "yes"}, "the tetragonal phase's mean static permittivity": {"r²SCAN+rVV10": -8.3, "r²SCAN": -12.7, "PBEsol": -6.7, "LDA": -2.9, "HSE06": -10.4, "methods_agree_on_the_sign": "yes"}, "the monoclinic phase's mean static permittivity": {"r²SCAN+rVV10": -0.5, "r²SCAN": -0.4, "PBEsol": -0.2, "LDA": -0.3, "HSE06": -0.2, "methods_agree_on_the_sign": "too close to tell"}}, "r²SCAN+rVV10_structure_of_the_polar_phase": {"cell_A": [[10.518, 0.0, 0.0], [0.0, 10.109, 0.0], [0.0, 0.0, 10.219]], "fractional_positions": {"Mn": "0.9732 0.9833 0.9837; 0.7743 0.4790 0.7401", "Zr": "0.9828 0.9906 0.5055; 0.0117 0.7554 0.7544; 0.0165 0.7593 0.2501; 0.9811 0.4877 0.9943; 0.9812 0.4941 0.5044; 0.0143 0.2567 0.7499; 0.0096 0.2659 0.2651; 0.7653 0.9874 0.7478; 0.7721 0.9951 0.2507; 0.7412 0.7648 0.0165; 0.7349 0.7584 0.4984; 0.7665 0.4936 0.2515; 0.7389 0.2561 0.0019; 0.7338 0.2590 0.5032; 0.4852 0.9897 0.9961; 0.4836 0.9948 0.4981; 0.4985 0.7634 0.7381; 0.5143 0.7601 0.2510; 0.4937 0.4921 0.0015; 0.4870 0.4890 0.5025; 0.5211 0.2608 0.7513; 0.5179 0.2579 0.2509; 0.2564 0.9919 0.7541; 0.2630 0.9899 0.2508; 0.2311 0.7589 0.0019; 0.2307 0.7586 0.5000; 0.2662 0.4932 0.7484; 0.2663 0.4915 0.2466; 0.2521 0.2636 0.9914; 0.2355 0.2581 0.4990", "O": "0.8554 0.8447 0.8709; 0.8813 0.8498 0.6242; 0.8673 0.8583 0.3758; 0.8796 0.8488 0.1298; 0.9234 0.5887 0.8233; 0.8162 0.5902 0.5596; 0.9345 0.5899 0.3194; 0.8144 0.5871 0.0682; 0.8780 0.3369 0.8807; 0.8856 0.3492 0.6217; 0.8653 0.3569 0.3770; 0.8882 0.3584 0.1295; 0.9334 0.0811 0.7967; 0.8107 0.0842 0.5646; 0.9354 0.0927 0.3253; 0.8360 0.0979 0.0771; 0.6119 0.8632 0.8742; 0.6283 0.8931 0.6250; 0.6146 0.8948 0.3744; 0.6351 0.9010 0.1249; 0.5697 0.6581 0.5754; 0.6832 0.6628 0.3163; 0.5716 0.6600 0.0705; 0.6199 0.3902 0.8785; 0.6321 0.3914 0.6253; 0.6168 0.3949 0.3755; 0.6383 0.3912 0.1271; 0.6782 0.1465 0.8299; 0.5666 0.1584 0.5733; 0.6836 0.1604 0.3207; 0.5667 0.1555 0.0727; 0.3592 0.8579 0.8722; 0.3766 0.8614 0.6218; 0.3653 0.8550 0.3739; 0.3870 0.8572 0.1216; 0.4479 0.5925 0.8218; 0.3228 0.5966 0.5764; 0.4329 0.5902 0.3198; 0.3176 0.5868 0.0689; 0.3727 0.3609 0.8713; 0.3845 0.3557 0.6242; 0.3653 0.3576 0.3729; 0.3906 0.3568 0.1227; 0.4280 0.0931 0.8241; 0.3143 0.0925 0.5734; 0.4310 0.0927 0.3228; 0.3084 0.0903 0.0704; 0.1120 0.8881 0.8774; 0.1303 0.8935 0.6270; 0.1151 0.8934 0.3783; 0.1378 0.8871 0.1306; 0.1837 0.6576 0.8212; 0.0690 0.6575 0.5750; 0.1845 0.6568 0.3234; 0.0705 0.6477 0.0759; 0.1235 0.3969 0.8749; 0.1366 0.3934 0.6256; 0.1154 0.3976 0.3754; 0.1342 0.3590 0.1226; 0.1759 0.1564 0.8340; 0.0680 0.1607 0.5663; 0.1793 0.1591 0.3155"}}, "run_times": ["one phase's search with PET-MAD, and its r²SCAN+rVV10 relaxations in our DFT code, 6 runs (94 atoms): 1,571 to 5,584 s each on 8 vCPUs (AMD EPYC).", "r²SCAN+rVV10 relaxations and responses to fields and strains, for 3 phases, in our DFT code (94 atoms): 6,126 s on 16 vCPUs (AMD EPYC).", "the phases relaxed again in r²SCAN, in our DFT code, with steps from PET-MAD (94 atoms): 441 s on 8 vCPUs (AMD EPYC).", "r²SCAN relaxations and responses to fields and strains, for 3 phases, in our DFT code (94 atoms): 4,415 s on 16 vCPUs (AMD EPYC).", "the phases relaxed again in PBEsol, in our DFT code, with steps from PET-MAD (94 atoms): 365 s on 8 vCPUs (AMD EPYC).", "PBEsol relaxations and responses to fields and strains, for 3 phases, in our DFT code (94 atoms): 2,262 s on 16 vCPUs (AMD EPYC).", "the phases relaxed again in LDA, in our DFT code, with steps from PET-MAD (94 atoms): 265 s on 8 vCPUs (AMD EPYC).", "LDA relaxations and responses to fields and strains, for 3 phases, in our DFT code (94 atoms): 2,368 s on 16 vCPUs (AMD EPYC).", "HSE06 relaxations and responses to fields and strains, for 3 phases, in our DFT code (94 atoms): 741 s on one H200."]}